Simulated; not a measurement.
{"formula": "Hf2TiPd4Sb4", "space_group": "I-42m", "property": "piezoelectric response", "method": {"name": "r²SCAN, from the Berry phases and stresses of strained cells, the Born charges and the vibrations at Γ, at 0 K", "program": "dft", "known_error": "In our tests of r²SCAN on three crystals like wurtzite, d₃₃ was 2 to 20% from the measured one, and a soft crystal's coefficients, or those whose electrons' and atoms' parts largely cancel, can be much further off."}, "notes": ["The coefficients are the independent ones of one domain, in Voigt's notation, with x along a and y in the plane of a and b. e is for a held strain, and d for a free crystal. Both change sign in the inverted crystal.", "The values leave out spin–orbit coupling."], "caution": "Some of these results are doubtful; see the notes after them.", "values": {"largest_longitudinal_e_C_per_m2": 0.03, "largest_longitudinal_d_pC_per_N": 0.2, "largest_shear_d_pC_per_N": 0.8, "size_of_hydrostatic_d_pC_per_N": 0.0, "largest_longitudinal_g_mV_m_per_N": 1.2, "largest_thickness_coupling_k2_percent": 0.0, "largest_shear_thickness_coupling_k2_percent": 0.0, "largest_clamped_film_e31f_C_per_m2": 0.05, "largest_harvesting_figure_GPa": 0.01, "e_C_per_m2": {"e14": 0.01, "e36": 0.05}, "d_pC_per_N": {"d14": 0.2, "d36": 0.8}, "elastic_constants_GPa": {"C11": 160, "C12": 94.9, "C13": 91.8, "C33": 166, "C44": 51.5, "C66": 58.5}}, "structure": {"cell": {"a": 6.278, "c": 12.354}, "sites": [["Hf", "4d", 0, 0.5, 0.25], ["Ti", "2a", 0, 0, 0], ["Pd", "8i", 0.2343, 0.2343, 0.1268], ["Sb", "4c", 0, 0.5, 0], ["Sb", "4e", 0, 0, 0.2635]], "relaxed_in": "r²SCAN", "starting_structure": "a calculated one from the Open Quantum Materials Database"}, "ground_state": {"method": "r²SCAN", "program": "dft", "energy_above_hull_meV_per_atom": 4, "magnetic_order": "none"}, "notes_on_the_results": {"notes": ["The longitudinal e is largest in size along (x, y, z) = (0.58, 0.58, 0.58), at +0.03 C/m². Of that, −0.03 comes from the electrons with the atoms held, and +0.06 from the atoms' shifts, to which the vibration at 128 cm⁻¹ (54% Hf, 27% Sb and 18% Pd, by kinetic energy) gives +0.13.", "A plate's most nearly longitudinal thickness vibration has a coupling k² of under 0.1%, however the plate is cut. A shear thickness vibration's k² is under 0.1% in any cut.", "In a film that its substrate holds in the plane, the transverse coefficient e₃₁,f, which is the charge on its faces for a stretch in the plane, is up to 0.05 C/m² in size, with the film's normal along c. The harvesting figure e₃₁,f²/ε is under 0.1 GPa.", "In size, the largest longitudinal d is 0.2 pC/N, along (x, y, z) = (0.58, 0.58, 0.58). The largest voltage coefficient g of a plate with electrodes on its faces, which is d over the free crystal's permittivity, both along its normal, is 1.2 mV m/N, along (x, y, z) = (0.57, 0.57, 0.58). The largest shear coefficient of any cut is 0.8 pC/N in size, with the field along c, and the shear in the plane normal to the field. The crystal isn't polar, so an equal pressure on all sides gives no polarisation.", "No total e here reaches 0.1 C/m², and two programs' values can differ by 0.02 C/m², so e and the figures that follow from it are rough.", "The remaining notes are on the crystal's structure and ground state.", "Without spin–orbit coupling, a narrow gap in r²SCAN of a compound of Sb, Te, Hg or Tl can be too wide as well as too narrow."]}, "run_times": {"this_property": ["r²SCAN DFPT Γ-point phonons, permittivity and Born charges with their ground state (11 atoms, 5×5×5 k-mesh, further k-points of its own for the field's response): 1.8 min on 16 vCPUs (Intel Xeon).", "r²SCAN single point with Berry-phase polarisation (11 atoms, 8×8×8 k-mesh): 30 s on 4 vCPUs (AMD EPYC).", "r²SCAN single point with Berry-phase polarisation, 4 runs (11 atoms, 8×8×8 k-mesh): 14 to 66 s each on 16 vCPUs, summing to 2.7 min.", "Together these used 74 vCPU-minutes."]}}